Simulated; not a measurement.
{"formula": "BeCdSi2P4", "space_group": "I-4", "property": "lattice thermal conductivity", "of": {"temperature_K": 600}, "method": {"name": "the phonons' Boltzmann equation with three-phonon, four-phonon and isotope scattering, and wave-like tunnelling between branches, on forces from r²SCAN", "program": "The DFT code, phono3py 4.13 and FourPhonon 1.3, with our own scripts for the force constants", "known_error": "In our test of r²SCAN near 300 K on 44 crystals that are bonded in three dimensions, it lay typically 13% above single crystals' measured values and 50% above polycrystals', and one in ten was off by a factor of 2."}, "notes": ["Be and Cd are ordered here on sites with like surroundings, over which a real sample may mix them at random. The conductivity is the ordered model's. Scattering by disorder is left out, so the disordered alloy's may be several times lower, above all where it mixes unlike masses.", "The conductivity is a mean over directions, for the perfect lattice as it is at 0 K, whether or not that survives to this temperature.", "The force constants were fitted to the forces in 178 randomly displaced supercells, with Born charges found by perturbation theory with r²SCAN.", "The strongest bonds set the cubic forces' share, which says little of a loosely held atom.", "The carriers' medians are weighted by the heat that each mode carries, and that of the free path needn't be the product of the other two. These medians follow whichever modes still carry the heat, so more scattering can raise them.", "Branches are counted from the lowest at each wavevector.", "The phonons' mesh has 1,210 wavevectors, and a listed mode's share of the heat is that of all its equivalent wavevectors together. The modes nearest Γ also stand for the longer waves that the mesh misses, so their shares, and those of the lowest frequencies, depend on the mesh.", "Tunnelling between branches is in the conductivity, and is left out of the shares of the heat and of the medians.", "The grains' walls are taken to scatter every phonon. The values by axis within one grain have the bulk crystal's tunnelling.", "An element's sites are numbered in the order in which the structure lists them.", "Wavevectors q are in the reciprocal axes of the conventional cell.", "The remaining notes are on the crystal's structure and ground state.", "The gap in r²SCAN is typically 20 to 30% too narrow, by our tests."], "values": {"conductivity_W_per_m_K": 8.8, "conductivity_by_axis_W_per_m_K": {"a": 9.0, "b": 9.0, "c": 8.5}, "isotopically_pure_conductivity_W_per_m_K": 9.0, "conductivity_in_100_nm_grains_W_per_m_K": 4.7, "conductivity_by_axis_within_one_100_nm_grain_W_per_m_K": {"a": 4.9, "b": 4.9, "c": 4.2}, "frequency_below_which_heat_is_carried_in_100_nm_grains_cm-1": {"50%": 90, "90%": 239}, "percent_of_heat_by_the_lowest_three_branches_in_100_nm_grains": 51, "lattice_thermal_diffusivity_mm2_per_s": 4.3, "isochoric_heat_capacity_MJ_per_m3_K": 2.07, "heat_carriers": {"median_free_path_nm": 83, "median_speed_km_per_s": 3.2, "median_lifetime_ps": 27, "percent_of_heat_capacity_that_carries_half_the_heat": 0.55}, "frequency_below_which_heat_is_carried_cm-1": {"50%": 55, "90%": 194}, "percent_of_heat_by_frequency_cm-1": {"0 to 25": 2, "25 to 50": 39, "50 to 75": 25, "75 to 100": 6, "100 to 125": 1, "125 to 150": 8, "150 to 175": 5, "175 to 200": 5, "200 to 225": 2, "225 to 250": 2, "over 250": 4}, "percent_of_heat_by_branch": {"1": 30, "2": 22, "3": 20, "4": 5, "5": 4, "6": 6, "7 to 24": 13}, "modes_that_carry_the_most_heat": [{"branch": 1, "at": "q = (1/11, 0, 1/5)", "equivalent_wavevectors": 8, "frequency_cm-1": 28, "speed_km_per_s": 3.2, "lifetime_ps": 180, "percent_of_heat": 6.0}, {"branch": 3, "at": "q = (1/11, 0, 0)", "equivalent_wavevectors": 4, "frequency_cm-1": 37, "speed_km_per_s": 6.2, "lifetime_ps": 72, "percent_of_heat": 5.1}, {"branch": 1, "at": "q = (1/11, 1/11, 0)", "equivalent_wavevectors": 4, "frequency_cm-1": 27, "speed_km_per_s": 3.2, "lifetime_ps": 290, "percent_of_heat": 4.8}, {"branch": 3, "at": "q = (0, 0, 1/5)", "equivalent_wavevectors": 2, "frequency_cm-1": 41, "speed_km_per_s": 6.1, "lifetime_ps": 99, "percent_of_heat": 3.9}, {"branch": 3, "at": "q = (1/11, 0, 1/5)", "equivalent_wavevectors": 8, "frequency_cm-1": 57, "speed_km_per_s": 5.6, "lifetime_ps": 35, "percent_of_heat": 3.7}, {"branch": 2, "at": "q = (1/11, 0, 0)", "equivalent_wavevectors": 4, "frequency_cm-1": 26, "speed_km_per_s": 4.3, "lifetime_ps": 87, "percent_of_heat": 3.0}, {"branch": 1, "at": "q = (1/11, 0, 0)", "equivalent_wavevectors": 4, "frequency_cm-1": 24, "speed_km_per_s": 4.2, "lifetime_ps": 74, "percent_of_heat": 2.3}, {"branch": 2, "at": "q = (1/11, 1/11, 1/5)", "equivalent_wavevectors": 8, "frequency_cm-1": 37, "speed_km_per_s": 3.2, "lifetime_ps": 66, "percent_of_heat": 2.0}], "heat_capacity_weighted_anharmonic_linewidth_percent_of_frequency": 1.1, "cubic_forces_at_classical_thermal_displacements_percent_of_harmonic": 21, "four_phonon_percent_of_heat_carrying_phonons_scattering": 11, "tunnelling_percent_of_conductivity": 2}, "structure": {"cell": {"a": 5.376, "c": 10.466}, "sites": [["Be", "2a", 0, 0, 0], ["Cd", "2c", 0, 0.5, 0.25], ["Si", "2b", 0, 0, 0.5], ["Si", "2d", 0, 0.5, 0.75], ["P", "8g", 0.2257, 0.2668, 0.8856]], "relaxed_in": "r²SCAN", "starting_structure": "a calculated one from the Open Quantum Materials Database"}, "ground_state": {"method": "r²SCAN", "program": "dft", "energy_above_hull_meV_per_atom": 48, "magnetic_order": "none"}, "notes_on_the_results": {"notes": ["The conductivity would be 13% higher without four-phonon scattering, and 1% lower in the relaxation-time approximation.", "Our own correction for the longest sound waves, which phono3py's mesh samples poorly, gives 15% of the conductivity.", "Tunnelling isn't calculated again for the mean values without four-phonon scattering, with one isotope of each element and in grains, but is held at 0.15 W/(m K).", "By the fitted force constants, the lowest optical mode at Γ is 108 cm⁻¹, moving the atoms mostly perpendicular to c, with 46% of its kinetic energy on Cd, 36% on P and 14% on Si (13% on Si1); and the lowest mode of the waves that double the cell, at q = (1/2, 1/2, 0), is 71 cm⁻¹, moving the atoms mostly perpendicular to c, with 78% of its kinetic energy on Cd and 18% on P.", "A separate calculation of its harmonic spectrum, by frozen waves, found no imaginary mode at its own wavevectors."]}, "run_times": {"this_property": ["Drawing of randomly displaced supercells: 2 s on 4 vCPUs (AMD EPYC).", "r²SCAN single point, 52 runs: from 7 s to 17 s (both of those: 40 atoms, 12 k-points) on 16 vCPUs (AMD EPYC), summing to 9.1 min.", "r²SCAN single point, 130 runs: from 8 s (24 atoms, 12 k-points) to 25 s (40 atoms, 9 k-points) on 4 vCPUs (AMD EPYC), summing to 35 min.", "r²SCAN DFPT permittivity and Born charges with their ground state (8 atoms, 5×5×5 k-mesh, further k-points of its own for the field's response): 13 s on 16 vCPUs (AMD EPYC).", "phono3py and FourPhonon, phonon Boltzmann transport with three-phonon scattering and randomly sampled four-phonon processes, after a fit of force constants to given forces (8 atoms, 1,210 three-phonon q-points): 2.9 min on 16 vCPUs (AMD EPYC).", "Together these used 5.6 vCPU-hours."]}}